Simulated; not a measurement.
{"formula": "Y2Ag3AuAl4", "space_group": "P-4m2", "property": "barrier to an atom's migration", "of": {"atom": "Al", "mechanism": "interstitial", "path": "the easiest"}, "method": {"name": "a search for hops in the learned potential PET-MAD, which gave no path to be calculated in r²SCAN", "program": "UPET 0.3.1 and ASE 3.30", "known_error": "For self-interstitials in our tests, plain r²SCAN was within 0.06 eV of the measured barrier in four pure metals, and 0.8 eV above it in platinum."}, "notes": ["The search ran in the learned potential PET-MAD, in a supercell of 80 atoms that repeats every 12.1 Å, with the crystal's lattice held. The interstitial and its saddles were then relaxed again in a cell of 320 atoms (17.2 Å), whose energies are given.", "Within one search, any second potential only recalculates the energies, with no atom moved, and its figures aren't given here.", "The values leave out spin–orbit coupling."], "caution": "Some of these results are doubtful; see the notes after them.", "values": {"barrier_eV": null}, "structure": {"cell": {"a": 4.289, "c": 10.717}, "sites": [["Y", "2g", 0, 0.5, 0.2488], ["Ag", "1a", 0, 0, 0], ["Ag", "2g", 0, 0.5, 0.6363], ["Au", "1b", 0.5, 0.5, 0], ["Al", "1c", 0.5, 0.5, 0.5], ["Al", "1d", 0, 0, 0.5], ["Al", "2g", 0, 0.5, 0.8679]], "relaxed_in": "r²SCAN", "starting_structure": "a calculated one from the Alexandria database"}, "ground_state": {"method": "r²SCAN", "program": "dft", "energy_above_hull_meV_per_atom": 66, "magnetic_order": "none"}, "notes_on_the_results": {"notes": ["No barrier is given, since in the learned potential PET-MAD the extra Al takes a site of Au and pushes that atom out, which would then move on in its place.", "The interstitial can rest in several forms. The lowest turned up only along one of the paths, and is at (0.50, 0.50, 0.02), with 1 Au at 2.50 Å and 4 Al at 2.61 to 2.89 Å (1 atom of Au has moved 2.3 Å). Form A, which is 0.28 eV higher, is at (0.50, 0.00, 0.36), with 1 Ag at 2.54 Å and 5 Al at 2.58 to 2.73 Å (1 atom of Ag has moved 2.5 Å). Form B, which is 0.50 eV higher, is at (0.50, 0.50, 0.24), with 2 Ag at 2.53 Å, 1 Au at 2.60 Å, 3 Al at 2.61 to 2.77 Å and 2 Y at 2.72 Å. Form C, which is 0.50 eV higher, is at (0.00, 0.00, 0.26), with 3 Ag at 2.51 to 2.65 Å, 3 Al at 2.63 to 2.70 Å and 2 Y at 2.71 Å. Form D, which is 0.70 eV higher, is at (0.00, 0.50, 0.07), with 2 Au at 2.47 to 2.51 Å, 2 Ag at 2.50 Å, 3 Al at 2.54 to 2.92 Å and 1 Y at 2.63 Å.", "Energies are counted from the interstitial's lowest form. The interstitial's lowest hops are one from form D to form D, in which 2 atoms move, but not in step, by 3.13 and 3.06 Å, with its saddle at 0.77 eV; one from form B to form D, of 2.74 Å, at 0.87 eV; one from form B to form D, in which 2 atoms move together, by 2.99 and 2.46 Å, at 0.88 eV; one from form B to form B, in which 2 atoms move together, by 2.46 and 2.46 Å, at 0.88 eV; one from form D to form D, in which 2 atoms move together, by 3.13 and 2.99 Å, at 0.96 eV. Of 40 candidate hops, 30 were followed to a saddle, and 7 of those proved to be several hops in a row. The search dropped 2 of the 40 beforehand, for lying over about 5 eV halfway or for sliding to another resting place.", "As the potential relaxes them, without DFT, the hops that it followed to a saddle cross the crystal in the ab plane at 0.77 eV, which fails a check and may be far off. That figure doesn't count as a value. Every barrier, place, length and energy here, but the perfect crystal's, comes from structures that the learned potential relaxed and DFT didn't."]}, "run_times": {"this_property": ["The learned potential PET-MAD, relaxations and nudged elastic bands for an interstitial's hops, then single points of the smaller cell in PET-OMat (81 atoms, at least 30 paths, minima and saddles relaxed again with 321 atoms): 2.7 h on 16 vCPUs (Intel Xeon)."]}}